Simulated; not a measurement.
{"formula": "Zr5Co4", "space_group": "C2/m", "property": "relaxed structure and formation energy", "method": {"name": "r²SCAN", "program": "dft", "known_error": "On magnetic metals in our tests, it missed measured formation enthalpies by 0.08 eV per atom and volumes by 2% on average. Its competing phases and elements may have used any of our builds. Put on one zero, their energies agreed within 0.13 meV per atom in nine of ten, but about one magnetic run in fifty ended in another state."}, "notes": ["DFT took every step of the relaxation. No distortion of lower symmetry was looked for, except any that an order of spins or orbitals brings, so the crystal may be unstable against one.", "The hull is built from a list of measured and predicted phases of these elements, in the same method. Most of those were relaxed by a learned potential and then loosely by DFT, which in a few left the potential's cell as it was.", "In our tests the cohesive energies of 22 transition metals missed by 0.4 eV per atom on average, and a compound carries its elements' errors in proportion.", "The states at the Fermi level are averaged over about 0.1 eV.", "A label such as Zr1 counts that element's sites, in the structure's order.", "The formation energy is relative to ω-Zr (lower in r²SCAN than its usual form) and ferromagnetic fcc Co (lower in r²SCAN than its usual form).", "Our list of phases has no other structure of this formula, so none was compared.", "r²SCAN puts the magnetic metals Cr, Fe and Co too low in energy beside many of their compounds, so one that has been made can seem unstable, most of all where that element is among its competing phases. In our tests, the formation energies of CoSb, Co₂P, Zr₂Co, HfCo₂, FeGe, FeSi and Cr₃Si lay about 0.1 to 0.2 eV per atom above measured ones, but those of Pt's alloys with Cr or Fe (CrPt₃, FePt, FePt₃ and Fe₃Pt) lay about as far below."], "caution": "Some of these results are doubtful; see the notes after them.", "structure": {"cell": {"a": 9.472, "b": 4.028, "c": 8.605, "beta": 110.63}, "sites": [["Zr", "2a", 0, 0, 0], ["Zr", "4i", 0.1133, 0, 0.3993], ["Zr", "4i", 0.241, 0, 0.8206], ["Co", "4i", 0.3835, 0, 0.3834], ["Co", "4i", 0.4516, 0, 0.1463]], "relaxed_in": "r²SCAN", "before_relaxation": {"source": "a calculated one from the Alexandria database", "space_group": "C2/m", "cell": {"a": 9.583, "b": 4.005, "c": 8.679, "beta": 110.49}, "sites": [["Zr", "2a", 0, 0, 0], ["Zr", "4i", 0.1131, 0, 0.3982], ["Zr", "4i", 0.2404, 0, 0.82], ["Co", "4i", 0.3846, 0, 0.3847], ["Co", "4i", 0.4578, 0, 0.1519]]}}, "values": {"formation_energy_eV_per_atom": -0.129, "energy_above_hull_meV_per_atom": 153, "cohesive_energy_eV_per_atom": 5.39, "band_gap_eV": 0.0, "states_at_fermi_level_per_eV_per_atom": 1.02, "unenhanced_sommerfeld_coefficient_mJ_per_K2_per_mol_of_atoms": 2.41, "density_g_per_cm3": 7.48, "volume_Å3_per_atom": 17.07, "magnetic_order": "antiferromagnetic", "kind_of_order_is_decided_in_this_method": false, "net_moment_μB_per_formula_unit": 0.0, "dimensions_of_bonding": 3, "is_polar": false, "nearest_neighbours_Å": {"Co–Co": 2.35, "Zr–Co": 2.5}, "neighbours": {"Zr1": "4 Co at 2.50 Å and 8 Zr (4 at 3.13, 2 at 3.17 and 2 at 3.22 Å) [distorted icosahedron]", "Zr2": "7 Co at 2.61 to 2.97 Å and 8 Zr at 3.20 to 3.39 Å", "Zr3": "6 Co at 2.66 to 2.82 Å and 9 Zr at 3.13 to 3.64 Å", "Co1": "2 Co at 2.35 and 2.40 Å and 7 Zr at 2.61 to 2.93 Å", "Co2": "1 Co at 2.35 Å and 8 Zr at 2.50 to 2.97 Å"}, "lowest_mixture_of_other_formulas": [{"formula": "ZrCo", "space_group": "Pm-3m", "share_of_atoms": 0.889, "formation_energy_eV_per_atom": -0.318, "structure_is_from": "the Materials Project"}, {"formula": "Zr", "share_of_atoms": 0.111}], "energy_above_that_mixture_meV_per_atom": 153, "lower_form_from_a_second_start": {"space_group": "C2/m", "cell": {"a": 10.355, "b": 3.449, "c": 9.173, "beta": 110.42}, "sites": [["Zr", "2a", 0, 0, 0], ["Zr", "4i", 0.1085, 0, 0.3958], ["Zr", "4i", 0.2345, 0, 0.8228], ["Co", "4i", 0.379, 0, 0.3913], ["Co", "4i", 0.4685, 0, 0.1737]]}}, "notes_on_the_results": {"notes": ["A second start reached a lower form with another magnetic state, so the kind of order isn't decided.", "Started from a learned potential's guess instead, DFT relaxes the crystal into another form, with space group C2/m and 17.06 Å³ per atom, which is 5 meV per atom lower, and which the energy above the hull doesn't count. That form has no moments.", "Neighbours in that form: Zr1 has 4 Co at 2.45 Å and 10 Zr at 3.17 to 3.45 Å. Zr2 has 7 Co at 2.57 to 2.93 Å and 9 Zr at 3.36 to 3.45 Å. Zr3 has 6 Co (4 at 2.57 to 2.73 and 2 at 3.06 to 3.28 Å) and 11 Zr at 3.17 to 3.67 Å. Co1 has 2 Co at 2.48 and 2.60 Å and 7 Zr (4 at 2.57, 1 at 2.82 and 2 at 2.93 Å). Co2 has 8 Zr (6 at 2.45 to 2.73 and 2 at 3.06 to 3.28 Å) and 1 Co at 2.48 Å.", "The other values and the later notes are of the crystal, and not of that form.", "The relaxed crystal is itself among the listed phases, one from Alexandria.", "The magnetic order is undecided, since the lowest states are too close to rank with confidence. DFT often gives a metal weak moments that the real one lacks, so this one's may not be real."]}, "run_times": {"relaxation_and_ground_state": ["The learned potential PET-OMat, first guess at the structure, which DFT may not use (9 atoms): 8 s on 4 vCPUs (Intel Xeon).", "r²SCAN single point, 7 runs (9 atoms): from 14 s (288 k-points, light settings) to 28 s (72 k-points, spin-polarised) on 4 vCPUs (AMD EPYC), summing to 2.3 min.", "r²SCAN single point, 19 runs: from 11 s (9 atoms, 576 k-points) to 57 s (18 atoms, 288 k-points, spin-polarised) on 16 vCPUs (AMD EPYC), summing to 9.1 min.", "r²SCAN relaxation, 6 runs: from 12 s (9 atoms, 98 k-points, spin-polarised, 4 steps) to 1.9 min (18 atoms, 288 k-points, spin-polarised, 6 steps) on 16 vCPUs (AMD EPYC), summing to 4.5 min.", "r²SCAN single point with band energies (18 atoms, 288 k-points, bands at 218 k-points, spin-polarised): 73 s on 16 vCPUs (AMD EPYC).", "Together these used 4.1 vCPU-hours."]}}